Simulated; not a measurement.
{"subject": "Diffusion of one W adatom on Au(111) under 1.5% of biaxial compression", "series": ["Adatoms on Au(111) under 1.5% of biaxial compression, in which the adatom changes", "W adatoms on Au(111), under strain, in which the biaxial strain changes"], "substrate": "The cell has Au₆₄ and one adatom, in 11.42 × 11.42 Å at 60°, and is 22.6 Å high. It was cut from the fcc crystal (a = 4.101 Å in r²SCAN+rVV10), with close-packed rows along x, and its lowest 32 atoms are held. The clean slab was relaxed in each semilocal method, also from one random shake, which found nothing lower by over 0.02 eV. No other reconstruction was tried, whatever the real face does.", "method": {"r²SCAN+rVV10": "Plane-wave PAW in the DFT code, with a cutoff of 450 eV (the middle of a smooth one), 3 × 3 k-points centred on Γ, Gaussian smearing of 0.15 eV extrapolated to zero, and a dipole correction. Spin is collinear, with a free moment. Each site and saddle is converged to 0.03 eV/Å on DFT's own forces, and each saddle's DFT curvature along its path is negative or nearly zero, unless a doubt says otherwise. Forces had an SCF tolerance of 1e-6 eV an atom, which is looser than the default. Each energy had the default, and the program's search for lower electronic states.", "PBEsol": "Converged in the same way at its own lattice constant (-0.4%), with a cutoff of 420 eV. Its points began at r²SCAN+rVV10's, and it had no search of its own for other sites or paths.", "RPBE": "Converged in the same way at its own lattice constant (+2.4%), with a cutoff of 420 eV. It had a search of its own, from r²SCAN+rVV10's paths.", "search": "The learned potential PET-MAD-S v1.6.0 and then PET-OMat-S v1.0.0, corrected to this case's 30 r²SCAN+rVV10 points, proposed the structures. From 6 unlike places it found 2 sites and traced 2 paths between sites, and 4 exchanges with one surface atom, of which DFT followed the lowest if it came within about 0.6 eV of the hops. Every energy here is DFT's, but which sites a saddle joins, and the stability of each point in other directions, rest on that corrected potential.", "left_out": "The energies have no zero-point or thermal part, and no spin–orbit coupling. The cell is neutral, and the surface has no defects but those named."}, "known_errors": ["No measurement on a strained, capped, alloyed or partly covered metal was compared. Against 87 measured barriers on flat faces, mostly of metals, r²SCAN+rVV10's median error is 26% (0.08 eV), more often too high than too low, which misses our mark of 20%. Between cases that share an adatom or a substrate and differ by over 0.1 eV, it has the right order in 169 of 186 pairs, with a mean error of 47% of the mean difference. The measurements have errors too, and those of different laboratories sometimes differ severalfold. On the 67 that all three have, the median errors are 25% in r²SCAN+rVV10, 26% in PBEsol and 19% in RPBE.", "Against 26 measured adsorption energies of metal atoms, nearly all on metals, r²SCAN+rVV10's median error is 26% (0.53 eV; always guessing the measured median gives 15%), and it binds too strongly in 21. That misses our mark of 10%.", "A harder search from other starts, begun on another potential, was made for 24 random cases of this sort. It changed none of 31 barriers by over 0.03 eV, and 2 more had a value in only one of the searches. Rearranged structures are only met by chance, and it met one over 0.1 eV below the usual search's lowest in 1 of those cases. In one its lowest site was 1.6 eV (20%) higher.", "In 15 random cases on flat metals, two more layers with a finer k-mesh and more vacuum changed barriers by a mean of 0.01 eV (2% of their mean size) and at most 0.03 eV, and adsorption energies by a mean of 0.04 eV (1% or less of their mean size) and at most 0.14 eV. In 1 case the larger cell gave no barrier. In one more the two cells' lowest sites were unlike structures, 2.8 eV apart.", "In 11 random cases on flat metals, a wider cell changed barriers by a mean of 0.01 eV (3% of their mean size) and at most 0.07 eV, and adsorption energies by a mean of 0.04 eV (1% of their mean size) and at most 0.11 eV. In one more the two cells' lowest sites were unlike structures, 1.1 eV apart."], "meanings": "An adsorption energy is from the clean slab and the free atom, and is negative where the atom binds. A barrier for hopping is the highest saddle on the lowest route that was found from the adatom's lowest site to a copy of it, less that site's energy. A structure counts as rearranged, and not as a site, if an atom of the slab has left its place, or if the adatom lies over 2 Å below where it would touch the slab from above (by covalent radii). In an exchange the adatom takes a surface atom's place, and that atom becomes the adatom. Its barrier also counts from the lowest site.", "doubts": ["Some of these results are doubtful; see the notes after them."], "energies_eV": {"barrier for hopping, in the easiest direction": {"r²SCAN+rVV10": 0.062, "PBEsol": 0.054, "RPBE": 0.055}, "barrier for exchange with a surface atom": {"r²SCAN+rVV10": 0.294, "PBEsol": 0.279, "RPBE": 0.064}, "adsorption energy": {"r²SCAN+rVV10": -3.025, "PBEsol": -3.481, "RPBE": -2.531}, "energy after an exchange, from the adatom's lowest site": {"r²SCAN+rVV10": -2.411}}, "not_found": ["The adsorption energy in the rearranged structure isn't given in r²SCAN+rVV10, as a structure that it uses has a whole endless row of the surface slid along, which only so small a cell allows."], "agreement_between_methods": ["The barrier for hopping spans 0.008 eV among these 3 methods, or 14% of their mean size.", "The adsorption energy spans 0.950 eV among these 3 methods, or 32% of their mean size.", "Of the easiest hop and exchange, the easiest hop is lower in r²SCAN+rVV10 and PBEsol, while the two lie within 0.02 eV in RPBE.", "They agree on the sign of each energy that more than one of them gives."], "rates_per_second": {"about": "At 25, 100, 250 and 400 °C, for crossing one copy of that saddle from the site that its barrier counts from, by transition-state theory with no tunnelling or recrossing. Every method takes r²SCAN+rVV10's prefactors, which treat the adatom alone, on a held slab, as a quantum harmonic oscillator. The prefactors haven't been checked against measurements, and an error of 0.1 eV in a barrier changes a rate 49-fold at 25 °C and 5.6-fold at 400 °C.", "hopping, in the easiest direction": {"prefactor": "1.7e12, 1.7e12, 1.7e12, 1.7e12 (from vibrations of 2.0, 2.1 and 3.3 THz at the site, and 2.5 and 3.3 THz across the saddle)", "note": "The barrier is under 3 kT from 25 °C in r²SCAN+rVV10, PBEsol and RPBE. The motion is then no longer by separate hops, and the rate is only a scale.", "r²SCAN+rVV10": "1.5e11, 2.5e11, 4.3e11, 5.9e11", "PBEsol": "2.1e11, 3.2e11, 5.2e11, 6.7e11", "RPBE": "2.0e11, 3.1e11, 5.1e11, 6.6e11", "fastest_over_slowest": "1.4, 1.3, 1.2, 1.1"}, "exchange with a surface atom": {"prefactor": "1.7e12, 1.7e12, 1.7e12, 1.7e12 (assumed to be that for hopping in the easiest direction, so these rates may be tenfold off or more)", "note": "The barrier is under 3 kT from 25 °C in RPBE. The motion is then no longer by separate hops, and the rate is only a scale.", "r²SCAN+rVV10": "1.8e7, 1.8e8, 2.5e9, 1.1e10", "PBEsol": "3.3e7, 2.9e8, 3.5e9, 1.4e10", "RPBE": "1.4e11, 2.3e11, 4.1e11, 5.7e11", "fastest_over_slowest": "7.7e3, 1.3e3, 1.6e2, 53"}}, "routes_in_r²SCAN+rVV10": {"barrier for hopping, in the easiest direction": "Routes of this height span the whole plane. On the corrected potential one of them has 2 moves, of 1.6 and 1.6 Å, and advances by (-2.9, 0.0) Å.", "barrier for exchange with a surface atom": "On the corrected potential the Au atom that is pushed out ends 2.8 Å from where the adatom was."}, "sites_and_saddles_in_r²SCAN+rVV10": {"lowest site": {"place": "an fcc hollow (above no atom of the second layer)", "nearest_neighbours_A": "1 Au at 2.63, 2 Au at 2.64", "height_over_the_clean_slab's_outermost_atom_A": 1.98, "most_displaced_atom_of_the_slab": "Au, by 0.12 Å", "adatom's_Bader_charge_e": 0.66, "adatom's_Hirshfeld_moment_muB": 3.68, "cell's_moment_muB": 3.61, "change_in_the_work_function_eV": -0.57, "atoms_around_the_adatom_A": "W 0.00 0.00 0.00; Au 1.52 -0.88 -1.96; Au -0.01 1.77 -1.95; Au -1.54 -0.88 -1.96; Au 2.86 1.66 -1.95; Au -0.01 -3.30 -1.95; Au -2.87 1.66 -1.95"}, "saddle of the hop": {"energy_over_the_lowest_site_eV": 0.062, "place": "0.4 Å from a bridge", "nearest_neighbours_A": "2 Au at 2.60, 1 Au at 2.73", "height_over_the_clean_slab's_outermost_atom_A": 1.95, "most_displaced_atom_of_the_slab": "Au, by 0.19 Å", "adatom's_Bader_charge_e": 0.67, "adatom's_Hirshfeld_moment_muB": 3.66, "cell's_moment_muB": 3.5, "change_in_the_work_function_eV": -0.54, "adatom's_rough_share_of_the_motion_along_the_path": 0.66, "atoms_around_the_adatom_A": "W 0.00 0.00 0.00; Au 1.17 1.18 -2.00; Au -0.44 -1.61 -2.00; Au -1.80 1.04 -1.78; Au 2.41 -1.39 -1.80; Au -0.38 3.56 -1.92; Au -3.27 -1.45 -1.92"}, "saddle of the exchange": {"energy_over_the_lowest_site_eV": 0.294, "nearest_neighbours_A": "1 Au at 2.47, 2 Au at 2.55", "height_over_the_clean_slab's_outermost_atom_A": 1.74, "most_displaced_atom_of_the_slab": "Au, by 1.76 Å, with its neighbours 1 W at 2.47, 1 Au at 2.67, 1 Au at 2.68 Å", "adatom's_Bader_charge_e": 0.91, "adatom's_Hirshfeld_moment_muB": 2.83, "cell's_moment_muB": 2.87, "change_in_the_work_function_eV": -0.31, "adatom's_rough_share_of_the_motion_along_the_path": 0.34, "atoms_around_the_adatom_A": "W 0.00 0.00 0.00; Au -2.13 -1.22 -0.26; Au 0.13 1.83 -1.77; Au 1.65 -0.82 -1.77; Au -2.68 1.57 -1.62; Au 0.04 -3.13 -1.63; Au 3.01 1.73 -1.73"}, "end of the exchange": {"energy_over_the_lowest_site_eV": -2.411, "nearest_neighbours_A": "1 Au at 2.55, 2 Au at 2.74, 2 Au at 2.75, 1 Au at 2.76, 1 Au at 2.80, 1 Au at 2.81, 2 Au at 2.95", "height_over_the_clean_slab's_outermost_atom_A": -0.22, "most_displaced_atom_of_the_slab": "Au, by 2.33 Å, with its neighbours 1 W at 2.55 Å", "place": "in the place of the atom that it pushed out", "adatom's_Bader_charge_e": 1.25, "adatom's_Hirshfeld_moment_muB": 0.84, "cell's_moment_muB": 1.06, "change_in_the_work_function_eV": -0.13, "atoms_around_the_adatom_A": "W 0.00 0.00 0.00; Au -1.05 -0.61 2.24; Au 2.73 -0.04 0.30; Au 1.33 2.38 0.30; Au 1.39 -0.86 -2.22; Au -0.05 1.63 -2.22; Au -1.46 -0.85 -2.18; Au 1.32 -2.45 0.32; Au -1.46 2.37 0.32; Au -2.94 -0.02 0.26; Au -1.49 -2.53 0.26; Au 2.81 1.62 -2.21; Au -0.05 -3.34 -2.21; Au -2.92 1.63 -2.21"}, "other site 1": {"energy_over_the_lowest_site_eV": 0.047, "place": "an hcp hollow (above an atom of the second layer)", "nearest_neighbours_A": "3 Au at 2.64", "height_over_the_clean_slab's_outermost_atom_A": 1.99, "most_displaced_atom_of_the_slab": "Au, by 0.12 Å", "adatom's_Bader_charge_e": 0.66, "adatom's_Hirshfeld_moment_muB": 3.7, "cell's_moment_muB": 3.54, "change_in_the_work_function_eV": -0.56, "atoms_around_the_adatom_A": "W 0.00 0.00 0.00; Au 0.00 -1.76 -1.96; Au -1.53 0.88 -1.96; Au 1.53 0.88 -1.96; Au -2.87 -1.65 -1.95; Au 2.87 -1.65 -1.95; Au 0.00 3.31 -1.95"}, "rearranged structure": {"energy_over_the_lowest_site_eV": -1.831, "nearest_neighbours_A": "1 Au at 2.74, 2 Au at 2.75, 2 Au at 2.77, 1 Au at 2.78, 1 Au at 2.80, 1 Au at 2.81, 1 Au at 2.82", "height_over_the_clean_slab's_outermost_atom_A": -0.2, "most_displaced_atom_of_the_slab": "Au, by 2.69 Å, with its neighbours 1 Au at 2.67, 1 Au at 2.69, 1 Au at 2.72 Å", "adatom's_Bader_charge_e": 1.18, "adatom's_Hirshfeld_moment_muB": 1.24, "cell's_moment_muB": 1.24, "change_in_the_work_function_eV": -0.14, "atoms_around_the_adatom_A": "W 0.00 0.00 0.00; Au -1.35 -2.34 0.45; Au 1.42 0.77 -2.22; Au -1.43 0.78 -2.22; Au 1.37 2.38 0.34; Au -0.02 -1.71 -2.19; Au -1.39 2.38 0.35; Au 2.78 -0.02 0.35; Au -2.79 -0.01 0.33; Au 1.43 -2.42 0.31; Au -0.01 3.27 -2.22; Au -2.87 -1.71 -2.19; Au 2.87 -1.70 -2.22"}}, "in_the_other_searches": {"RPBE": {"lowest site": {"place": "a bridge", "nearest_neighbours_A": "2 Au at 2.61, 1 Au at 2.81, 1 Au at 2.84", "size_of_the_adatom's_moment_muB": 3.19}, "saddle of the easiest hop": {"place": "0.3 Å from an hcp hollow (above an atom of the second layer)", "nearest_neighbours_A": "2 Au at 2.61, 1 Au at 2.68", "size_of_the_adatom's_moment_muB": 3.33}}}, "clean_surface": {"work_function_eV": {"r²SCAN+rVV10": 5.19, "PBEsol": 5.24, "RPBE": 4.95}, "top_layer's_d_band_centre_from_the_Fermi_level_eV": {"r²SCAN+rVV10": {"Au": -3.74}}}, "free_atom": {"moment_muB": {"r²SCAN+rVV10": 6.0, "PBEsol": 6.0, "RPBE": 6.0}, "note": "Each is that method's lowest state, while the real atom has 4 unpaired electrons (by ASE's table)."}, "notes_on_the_results": {"doubts": ["The search met a structure in which the atom has gone beneath the surface, or displaced or reacted with its atoms, and which is 1.83 eV lower in r²SCAN+rVV10 and 2.11 eV lower in RPBE. So any barriers are those of a metastable adatom, and the barrier to that structure, which wasn't calculated, may be lower."]}, "run_times": ["r²SCAN+rVV10 relaxation of a bulk metal in the DFT code (1 atoms): 8 s on 8 vCPUs (AMD EPYC).", "r²SCAN+rVV10 relaxation of a clean slab (64 atoms): 371 s on 16 vCPUs (AMD EPYC).", "search for sites and paths on the learned potential PET-MAD-S v1.6.0 (65 atoms): 296 s on 8 vCPUs (Intel Xeon).", "r²SCAN+rVV10 single points that steer the search in the DFT code, 10 runs (65 atoms): 10 to 24 s each on one H100.", "search for sites and paths on the learned potential PET-OMat-S v1.0.0, corrected to the DFT points so far, 9 runs (65 atoms): 96 to 285 s each on 8 vCPUs (AMD EPYC, Intel Xeon).", "r²SCAN+rVV10 points that settle a minimum, and its search for lower states, in the DFT code, 6 runs (65 atoms): 28 to 58 s each on one H100.", "r²SCAN+rVV10 points that settle a saddle, and its search for lower states, in the DFT code, 3 runs (65 atoms): 36 to 48 s each on one H100.", "r²SCAN+rVV10 single point of a clean slab, with the search for lower states, in the DFT code (64 atoms): 568 s on 16 vCPUs (Intel Xeon 6975P-C).", "r²SCAN+rVV10 states of a free atom in the DFT code (1 atoms): 31 s on 8 vCPUs (AMD EPYC).", "r²SCAN+rVV10 single points for the adatom's vibrations in the DFT code, 2 runs (65 atoms): 40 to 43 s each on one H100.", "PBEsol relaxation of a bulk metal in the DFT code (1 atoms): 7 s on 8 vCPUs (AMD EPYC).", "PBEsol relaxation of a clean slab, 2 runs (64 atoms): 19 to 300 s each on 16 vCPUs (AMD EPYC).", "PBEsol single point of a clean slab, with the search for lower states, in the DFT code (64 atoms): 300 s on 16 vCPUs (AMD EPYC).", "PBEsol states of a free atom in the DFT code (1 atoms): 13 s on 8 vCPUs (AMD EPYC).", "PBEsol points that settle a minimum, and its search for lower states, in the DFT code, 3 runs (65 atoms): 32 to 36 s each on one H100.", "PBEsol points that settle a saddle, and its search for lower states, in the DFT code, 2 runs (65 atoms): 34 to 39 s each on one H100.", "RPBE relaxation of a bulk metal in the DFT code (1 atoms): 7 s on 8 vCPUs (AMD EPYC).", "RPBE relaxation of a clean slab, 2 runs (64 atoms): 24 to 245 s each on 16 vCPUs (AMD EPYC).", "RPBE single point of a clean slab, with the search for lower states, in the DFT code (64 atoms): 828 s on 16 vCPUs (Intel Xeon).", "RPBE states of a free atom in the DFT code (1 atoms): 13 s on 8 vCPUs (AMD EPYC).", "RPBE points that settle a minimum, and its search for lower states, in the DFT code, 5 runs (65 atoms): 28 to 47 s each on one H100.", "RPBE points that settle a saddle, and its search for lower states, in the DFT code, 3 runs (65 atoms): 30 to 43 s each on one H100.", "RPBE single points that steer the search in the DFT code, 5 runs (65 atoms): 10 to 19 s each on one H100."]}